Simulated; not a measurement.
{"formula": "CdS", "space_group": "P6_3mc", "property": "a dopant's or impurity's charge states, levels and formation energy", "of": {"defect": "Au on Cd's site"}, "series": ["Guests on Cd's site in CdS (P6_3mc)", "Au on Cd's site in different crystals"], "results": {"r²SCAN+rVV10": {"method": {"name": "r²SCAN+rVV10 supercell at one k-point, searched from several starting structures in PBEsol, corrected for its size, and set against HSE06's band edges, with the energies of the states that are stable or nearly so from a larger supercell of 96 atoms", "program": "VASP 6.6.1 for the supercells and the alignment of the band edges, and our DFT code for the host's permittivities, gap in HSE06 and competing phases, with our own scripts for the search, the relaxations and the size correction", "known_error": "As it's run here, against 33 measured levels of 4d and 5d metals on a site (21 in Si or Ge), this method was 0.18 eV off on average, or 14% of the gap (35% at worst), and mostly too high, where guessing mid-gap is 26% off. Any that it didn't find in the gap (5) count as at its edge. That passed our mark. As it's run here, 23 levels of single acceptors were 0.20 eV from measured ones on average, or 48% of their mean depth, and mostly too deep. It gave no value for 1 more, which may be the harder ones. The tests of the method as it's run here weren't blind: the calculation, and our rules for which values count, were refined after results on those cases had been seen, though nothing was fitted to them. With earlier builds and no larger supercell, a blind test missed our pass mark on 15 acceptors, whose depths were 0.20 eV from measured ones on average (75% of the mean depth), and mostly too large. Localised holes have come out as much as 0.8 eV too deep, which for Zn in Ga₂O₃ was 108% of the measured depth. Formation energies were checked only for 8 interstitial 3d metals in Si, and were 0.43 eV (16%) from measured ones on average, and mostly too low.", "formation_energies": "They are VASP's, all raised by 0.10 eV, which is our DFT code's difference from it on single points at a charge of −1, each with its own elements. That is because VASP's PAW files here are lighter."}, "values": {"host_band_gap_in_HSE06_eV": 2.23, "stable_charges": [0, -1], "further_charges_may_be_stable": true, "transition_levels": [{"charges": "0/-1", "rests_on": "the carrier's orbital in the distorted cell without it, which avoids self-interaction", "above_valence_band_eV": 1.09, "below_conduction_band_eV": 1.14, "kind": "hole localised at the defect"}], "formation_energy_with_fermi_level_at_valence_band_top_eV": {"+3": 1.58, "+2": 1.37, "0": 1.33, "-1": 2.42}, "formation_energy_with_fermi_level_in_mid_gap_eV": 1.31, "growth_for_these_energies": {"favours_the_defect": "most", "chemical_potentials_from_elements_at_0_K_eV": {"Au": 0.0, "Cd": -1.39}, "in_equilibrium_with": ["solid AuS from our own calculations"]}, "unpaired_electrons": {"0": 1, "-1": 0}}, "bader_charges": {"method": "Bader's partition of r²SCAN+rVV10's density in our DFT code, on VASP's structures and spins, in units of e. They are usually much smaller than formal charges.", "by_the_cell's_charge": {"−1": {"guest": 0.11, "atom_that_it_replaces": 0.94, "nearest_neighbours": [{"element": "S", "count": 2, "mean_charge": -0.8, "in_the_perfect_crystal": -0.94}]}}}, "second_code": {"method": "Our DFT code repeated the stable states in r²SCAN+rVV10 as single points on VASP's structures and spins, with its own PAW files and its own energies of the elements. It then searched each for a lower electronic state, with the spin free and the atoms held. The structures, the band edges, any change in a larger supercell and any hydrogen-like estimate are taken from the first calculation, so those aren't checked. For a localised carrier only the closed shell at its structure was repeated, since its energy is taken from that.", "levels_above_valence_band": {"(0/−1)": {"VASP_eV": 1.09, "dft_eV": 1.09, "difference_as_percent_of_the_gap": -0.1}}, "formation_energy_from_the_elements_in_mid_gap": {"VASP_eV": 2.6, "dft_eV": 2.7, "difference_as_percent": 3.9}, "search_by_charge": {"−1": "It found no state more than 0.05 eV lower."}}}, "HSE06": {"method": {"name": "HSE06 supercell at one k-point, with the atoms relaxed from where r²SCAN+rVV10 left them after a search in PBEsol, and also from where the other hybrid did, and corrected for its size, with r²SCAN+rVV10's changes of energy in a larger supercell of 96 atoms", "program": "Our DFT code, after the semilocal runs in VASP 6.6.1, with our own scripts for the search, the relaxations and the size correction", "known_error": "As it's run here, against 33 measured levels of 4d and 5d metals on a site (21 in Si or Ge), this method was 0.12 eV off on average, or 10% of the gap (32% at worst), and mostly too high, where guessing mid-gap is 26% off. Any that it didn't find in the gap (6) count as at its edge. That passed our mark. As it's run here, 22 levels of single acceptors were 0.12 eV from measured ones on average, or 29% of their mean depth. It gave no value for 2 more, which may be the harder ones. The tests of the method as it's run here weren't blind: the calculation, and our rules for which values count, were refined after results on those cases had been seen, though nothing was fitted to them. It usually binds a localised hole less deeply than the study in r²SCAN does."}, "values": {"host_band_gap_eV": 2.23, "stable_charges": [2, 0, -1], "further_charges_may_be_stable": true, "transition_levels": [{"charges": "+2/0", "above_valence_band_eV": 0.21, "below_conduction_band_eV": 2.02}, {"charges": "0/-1", "above_valence_band_eV": 0.91, "below_conduction_band_eV": 1.31}], "capture_of_a_carrier": {"charge_before": 0, "captures": "electron", "zero_phonon_line_eV": 1.31, "relaxation_energy_eV": 0.38, "mean_phonon_energy_meV": 26, "huang_rhys_factor": null, "classical_barrier_to_nonradiative_capture_eV": 0.56, "emission_peak_if_radiative_eV": 0.93, "emission_width_at_300_K_eV": 0.35}}}, "DD-RSH-CAM": {"method": {"name": "DD-RSH-CAM supercell at one k-point, with the atoms relaxed from where r²SCAN+rVV10 left them after a search in PBEsol, and also from where the other hybrid did, and corrected for its size, with r²SCAN+rVV10's changes of energy in a larger supercell of 96 atoms", "program": "Our DFT code, after the semilocal runs in VASP 6.6.1, with our own scripts for the search, the relaxations and the size correction", "known_error": "As it's run here, against 31 measured levels of 4d and 5d metals on a site (21 in Si or Ge), this method was 0.17 eV off on average, or 13% of the gap (32% at worst), and mostly too high, where guessing mid-gap is 25% off. Any that it didn't find in the gap (6) count as at its edge. That passed our mark. It gave no value for 2 more. As it's run here, 20 levels of single acceptors were 0.53 eV from measured ones on average, or 122% of their mean depth, and mostly too deep. We count that as a miss. It gave no value for 4 more, which may be the harder ones. The tests of the method as it's run here weren't blind: the calculation, and our rules for which values count, were refined after results on those cases had been seen, though nothing was fitted to them. Localised holes have come out over 1 eV too deep, which for Li in MgO is over 150% of the measured depth."}, "values": {"host_band_gap_eV": 2.81, "stable_charges": [2, 0, -1], "further_charges_may_be_stable": true, "transition_levels": [{"charges": "+2/0", "above_valence_band_eV": 0.56, "below_conduction_band_eV": 2.25}, {"charges": "0/-1", "above_valence_band_eV": 1.23, "below_conduction_band_eV": 1.58}], "capture_of_a_carrier": {"charge_before": 0, "captures": "electron", "zero_phonon_line_eV": 1.58, "relaxation_energy_eV": 0.38, "mean_phonon_energy_meV": 29, "huang_rhys_factor": null, "classical_barrier_to_nonradiative_capture_eV": 0.96, "emission_peak_if_radiative_eV": 1.2, "emission_width_at_300_K_eV": 0.35}}}}, "formation_energy_from_the_elements_in_mid_gap": {"about": "The guest comes from its element at 0 K, and any atom that it replaces returns to its own, so no compound limits their chemical potentials. The Fermi level is in the middle of HSE06's gap, and each method has its own lowest charge there. The elements have r²SCAN's structures and magnetic orders in each method, but for weak moments and moves worth under 0.05 eV, and any change that r²SCAN found in a larger supercell is added in each. Unless it's noted otherwise, the r²SCAN and rev-vdW-DF2 values are VASP's, shifted by our DFT code's difference from it on single points in r²SCAN. The HSE06 value comes from the same code and supercells as its levels, with no dispersion forces. The rev-vdW-DF2 value comes from single points in VASP on r²SCAN's structures and spins, at each charge within 0.5 eV of the lowest in r²SCAN. HSE06's and rev-vdW-DF2's formation energies haven't been checked against measurements.", "r²SCAN+rVV10": {"program": "VASP, shifted towards our DFT code", "charge": -1, "energy_eV": 2.7}, "HSE06": {"program": "our DFT code", "charge": -1, "energy_eV": 2.65, "by_charge_with_fermi_level_at_valence_band_top_eV": {"+2": 2.42, "0": 2.85, "−1": 3.76}}, "rev-vdW-DF2": {"program": "VASP, shifted towards our DFT code", "charge": -1, "energy_eV": 2.46}, "agreement": {"on_the_sign": "they agree", "spread_eV": 0.24, "spread_as_percent_of_the_mean_size": 9}}, "explaining_quantities": {"about": "These are for the first supercell, and the charges that came out stable, except those whose energy is only an estimate. Each functional relaxes from the last one's structure, and stops once it's predicted to gain under 8 meV more (16 in r²SCAN, after its first step), so distances may be a few hundredths of an Å off its own minimum, or still the last one's. One k-point can split bonds that should be equal, by as much as 6% for a soft centre in a narrow gap, and so a splitting of that size doesn't show a real distortion. A guest's move off its site may be false too. Orbitals are Kohn–Sham ones at the supercell's one k-point, which misses the band edges, and count from that functional's own valence-band top with no correction for the cell's charge, so they aren't transition levels. The nearest atoms needn't all be bonded.", "host_band_edges_on_r²SCAN+rVV10's_structure_with_the_mean_potentials_aligned": {"r²SCAN+rVV10": {"valence_band_top_eV": 0.0, "conduction_band_bottom_eV": 1.6}, "HSE06": {"valence_band_top_eV": -0.38, "conduction_band_bottom_eV": 1.85}}, "host_static_permittivity_in_r²SCAN_principal_values": [8.5, 8.5, 9.1], "r²SCAN+rVV10": {"moments_and_shares": "within VASP's atomic spheres", "nearest_atoms_of_the_replaced_atom_Å": {"S": [2.53, 2.53, 2.53, 2.54]}, "by_charge": {"0": {"nearest_atoms_Å": {"S": [2.38, 2.39, 2.53, 2.73]}, "guest_off_its_site_Å": 0.48, "largest_move_of_a_host_atom_Å": 0.22, "percent_of_the_trapped_carrier_on_the_guest": 49}, "-1": {"no_atom_moved_in_this_functional": true, "nearest_atoms_Å": {"S": [2.31, 2.31, 3.01, 3.03]}, "guest_off_its_site_Å": 1.03, "largest_move_of_a_host_atom_Å": 0.23, "the_cell's_moment_μB": 0, "highest_filled_orbital": {"eV": 0.38, "percent_on_the_guest": 36}, "lowest_empty_orbital": {"eV": 2.61, "percent_on_the_guest": 2}}}}, "HSE06": {"moments_and_shares": "Hirshfeld's and Voronoi's, in our DFT code", "nearest_atoms_of_the_replaced_atom_Å": {"S": [2.53, 2.53, 2.53, 2.54]}, "by_charge": {"+2": {"nearest_atoms_Å": {"S": [2.31, 2.31, 2.44, 3.44]}, "guest_off_its_site_Å": 1.15, "largest_move_of_a_host_atom_Å": 2.04, "the_cell's_moment_μB": 1, "moment_on_the_guest_μB": 0.3, "highest_filled_orbital": {"percent_on_the_guest": 25}, "lowest_empty_orbital": {"eV": 1.72, "percent_on_the_guest": 29}}, "0": {"nearest_atoms_Å": {"S": [2.36, 2.37, 2.53, 2.75]}, "guest_off_its_site_Å": 0.47, "largest_move_of_a_host_atom_Å": 0.22, "the_cell's_moment_μB": 1, "moment_on_the_guest_μB": 0.34, "highest_filled_orbital": {"eV": 0.06, "percent_on_the_guest": 17}, "lowest_empty_orbital": {"eV": 1.08, "percent_on_the_guest": 34}}, "-1": {"nearest_atoms_Å": {"S": [2.33, 2.33, 3.05, 3.07]}, "guest_off_its_site_Å": 1.02, "largest_move_of_a_host_atom_Å": 0.24, "the_cell's_moment_μB": 0, "highest_filled_orbital": {"eV": 0.37, "percent_on_the_guest": 26}, "lowest_empty_orbital": {"eV": 3.25, "percent_on_the_guest": 2}}}}, "DD-RSH-CAM": {"moments_and_shares": "Hirshfeld's and Voronoi's, in our DFT code", "nearest_atoms_of_the_replaced_atom_Å": {"S": [2.53, 2.53, 2.53, 2.54]}, "by_charge": {"+2": {"nearest_atoms_Å": {"S": [2.31, 2.31, 2.44, 3.43]}, "guest_off_its_site_Å": 1.15, "largest_move_of_a_host_atom_Å": 2.04, "the_cell's_moment_μB": 1, "moment_on_the_guest_μB": 0.29, "highest_filled_orbital": {"eV": 0.27, "percent_on_the_guest": 22}, "lowest_empty_orbital": {"eV": 2.33, "percent_on_the_guest": 28}}, "0": {"nearest_atoms_Å": {"S": [2.37, 2.37, 2.53, 2.75]}, "guest_off_its_site_Å": 0.47, "largest_move_of_a_host_atom_Å": 0.23, "the_cell's_moment_μB": 1, "moment_on_the_guest_μB": 0.35, "highest_filled_orbital": {"eV": 0.02, "percent_on_the_guest": 13}, "lowest_empty_orbital": {"eV": 1.69, "percent_on_the_guest": 34}}, "-1": {"nearest_atoms_Å": {"S": [2.34, 2.34, 3.04, 3.06]}, "guest_off_its_site_Å": 1.01, "largest_move_of_a_host_atom_Å": 0.25, "the_cell's_moment_μB": 0, "highest_filled_orbital": {"eV": 0.39, "percent_on_the_guest": 24}, "lowest_empty_orbital": {"eV": 3.87, "percent_on_the_guest": 2}}}}}, "structure": {"host": {"relaxed_in": "r²SCAN+rVV10", "relaxed_by": "our DFT code", "cell": {"a": 4.144, "c": 6.736}, "sites": [["Cd", "2b", "1/3", "2/3", 0], ["S", "2b", "1/3", "2/3", 0.3768]], "starting_structure": "a measured one from the Crystallography Open Database"}, "defect_in_r²SCAN+rVV10": {"supercell_vectors_Å": [[8.287, 0.0, -6.736], [-4.144, 7.177, -6.736], [4.144, 7.177, 6.736]], "the_16_nearest_atoms_from_the_guest_by_charge_Å": {"0": [["S", 0.49, 0.18, 2.32], ["S", -1.72, -1.07, -1.26], ["S", 0.27, 2.29, -1.04], ["S", 2.28, -1.09, -1.04], ["Cd", -1.64, -1.04, 3.06], ["Cd", -3.8, 0.08, -0.3], ["Cd", -1.67, -3.46, -0.33], ["Cd", -1.74, 3.64, -0.29], ["Cd", 0.37, 2.58, 3.13], ["Cd", 2.54, -1.13, 3.08], ["Cd", 2.44, -3.49, -0.3], ["Cd", -1.66, -1.07, -3.8], ["Cd", 2.37, 3.56, -0.29], ["Cd", 0.36, 2.41, -3.59], ["S", -3.77, 0.07, 2.24], ["S", -1.68, -3.44, 2.22]], "-1": [["S", 0.82, 0.49, 2.1], ["S", -1.5, -0.85, -1.54], ["S", 2.59, -0.71, -1.36], ["S", 0.7, 2.61, -1.37], ["Cd", -1.32, -0.74, 2.7], ["Cd", -1.36, -3.19, -0.6], ["Cd", -3.48, 0.42, -0.59], ["S", -1.35, -3.17, 1.94], ["S", -3.46, 0.42, 1.94], ["Cd", 2.88, -0.81, 2.77], ["Cd", 0.73, 2.92, 2.77], ["Cd", -1.28, 3.93, -0.65], ["Cd", 2.77, -3.08, -0.64], ["Cd", -1.28, -0.72, -4.06], ["S", 0.71, -4.37, -1.46], ["S", -1.36, 4.03, 1.91]]}}}, "notes": {"on all the methods": ["Charges from +3 to −1 were calculated, in a supercell of 48 atoms whose images lie 10.7 Å apart. There, at one mean-value k-point, away from Γ, VASP relaxed 81 defect structures with PBEsol, and then, with r²SCAN+rVV10, the best at each charge that the defect held. A relaxation stops, often at its first step in the second functional, once it is predicted to gain under 4 meV more in the first or 8 meV in the second (16 after its first step), and that gain is counted. One that runs out of steps may have up to 50 meV left. The size correction (after Kumagai and Oba) uses a static permittivity of 8.5 to 9.1 by axis. Of the structures in PBEsol, 44 began from random distortions, at charges of +3, +2, +1, 0 and −1. Where PBEsol left other forms near the best there, the lowest few were relaxed in r²SCAN+rVV10 too. Last, six in PBEsol began from the best structure of a nearby charge. That stage, with its finds carried to nearby charges, lowered the first supercell's own state by 0.07 eV at 0 and 0.17 eV at −1.", "Only the nearest neighbours are listed, so longer bonds may be left out.", "Every value leaves out spin–orbit coupling, which in r²SCAN+rVV10 hardly changes the host's gap. It is strong in the 5d shell of Au, so any level or spin that involves that shell is less sure.", "The host was relaxed with its symmetry kept. On a coarser k-mesh that both codes took, VASP's gap with the supercell's PAW files differs from our DFT code's in HSE06 by −0.007 eV (−0.3%), and in DD-RSH-CAM by +0.011 eV (+0.4%).", "DD-RSH-CAM's share of exact exchange comes from the electronic permittivity in r²SCAN, and wasn't made self-consistent. Fitted to the screening in the random-phase approximation on r²SCAN's bands, its inverse range is 1.25 Å⁻¹.", "The search can still miss a lower structure. In 91 settled defects of a random sample, twelve further random starting structures at each charge that they held lowered the least energy at some Fermi level by over 0.1 eV in 11, in r²SCAN's first supercell. The median of those falls was 0.4 eV (17% of the gap), and the largest 1.9 eV. Counting unstable charges too, 27 of 424 states fell by over 0.1 eV. This record's values include no such further random structures.", "At a charge of 0 and −1, the stage with random starts replaced the search's earlier state, for a gain of under 0.5 eV. That earlier state didn't go on to any larger supercell or hybrid, where it could be the lower. ", "To scale any error here, 0.1 eV is 4.5% of this crystal's gap in HSE06. The tests and other runs of ours that the methods' notes cite mostly used earlier builds of the programs."], "on r²SCAN+rVV10": ["Aligned by the mean electrostatic potential, HSE06's valence-band top lies 0.38 eV below r²SCAN+rVV10's, and its conduction-band bottom 0.26 eV above r²SCAN+rVV10's, whose gap is 1.60 eV with the supercell's settings. Unless it is said below, a deep level stays put while those edges move, so its depth changes by that edge's shift.", "With r²SCAN+rVV10, VASP also relaxed the states that are stable or nearly so in a larger supercell, of 96 atoms whose images lie 13.5 Å apart, and corrected them likewise. That changed their energies by +0.02 eV at +3, −0.04 eV at +2, +0.03 eV at +1, +0.03 eV at 0, +0.01 eV at 0 with the hole trapped and +0.01 eV at −1. The results include those changes, while the structures and the relaxation that follows a capture are the first cell's. Any other charge takes the change of the nearest one that was repeated without a trapped carrier. Counting from the valence-band top, the first cell alone gave (+1/0) unsettled at 0.23 eV; (0/−1) at 1.10 eV.", "At the level (0/−1) the hole is localised on a single Au (one with 3 S neighbours). Its energy is taken from the orbital that it empties, in the distorted cell with that orbital filled, since r²SCAN would spread it out, and moves with the valence-band top from r²SCAN to HSE06. It isn't known whether the defect can turn positive, since no starting structure put a second hole into the first one's distortion.", "At a charge of −1, it has 2 S at 2.31 Å, where Cd had 4 S at 2.53 Å (of which 2 S are now 3.02 Å away), and lies 1.0 Å off the site. At a charge of 0 the defect has the localised hole. 49% of its orbital is on one Au, with 31% in all on three S nearby. The Au's 3 bonds to S, of 2.31 to 3.01 Å, change by between −0.28 and +0.07 Å. The Au moves 0.50 Å relative to those neighbours.", "At a charge of +3 it or the atoms near it can rearrange, but the best such structure that was found misses being stable by 0.25 eV where it comes nearest: it has 3 S at 2.30 Å, where Cd had 4 S at 2.53 Å (of which 1 S is now 3.44 Å away), and lies 1.2 Å off the site, and one S atom has moved 2.3 Å towards the defect's site, and two S have formed a bond of 2.02 Å.", "The following capture's numbers are only for information, and aren't settled, since the carrier is loosely trapped, and in an earlier test in GaN such a one's emission came out 0.8 eV too low, or 23% of its gap. At a charge of 0 the defect can capture an electron from the conduction-band bottom, which frees 1.14 eV. The atoms then move, by 8.6 amu^½ Å in mass-weighted distance, and give 0.41 eV to phonons, so the emission peaks at 0.73 eV. Of that relaxation, 0.12 eV is the correction for the cell's size, mostly for the ions' polarisation beyond it. The motion and its forces are only those within the cell. By the forces that set off that motion, the phonons' mean energy is 20 meV, and so the Huang–Rhys factor is 21. That makes the band 0.21 eV wide at half its height in the cold, and 0.35 eV at 300 K. The two states' parabolas cross 0.33 eV up, which is the classical barrier to capture without light. Any error in HSE06's gap passes into these energies.", "Where Au has a partly filled d or f shell, its levels are less sure, since r²SCAN misplaces such a shell. At a charge of +1, r²SCAN+rVV10's own state would be stable. It is left out, since this method can't put a further hole's energy on the same footing as the trapped first one's, so the defect may well turn positive.", "These further numbers aren't settled. A state at a charge of +1 isn't counted, since this method can't put a further, loosely held hole on the same footing as the trapped first one. If it is counted, then by r²SCAN+rVV10's own states, at +3, +2, +1, 0 and −1, without the trapped one, (+1/0) lies 0.36 eV above the valence-band top.", "The size correction reaches 1.8 eV in the first supercell, so the energy at a charge of +3 is less sure. In GaN, two holes that spread as far over their neighbours as this one still came out about 0.2 eV too deep, or 6% of its gap, in the larger supercell.", "The chemical potentials rest on energies at 0 K in r²SCAN+rVV10, by our DFT code, of the elements, the host and any competing phases, each relaxed within its symmetry and searched for lower magnetic states in small cells. Those phases were picked from lists of known and predicted crystals by earlier calculations and learned potentials' estimates, so one may have been missed. Unmeasured cells that seem to be only the host with a little of the guest weren't counted.", "The formation energy depends only on the difference between the two chemical potentials, and other pairs may give the same.", "The potentials depend on a compound of which our lists have no measured structure. If it isn't really so stable, the defect would usually cost less."], "on HSE06": ["Our DFT code then relaxed the perfect cell and eight of the defect's structures in HSE06, on the same lattice but without dispersion forces. The perfect cell's atoms hardly moved. The valence-band top and the gap of 2.23 eV are HSE06's by our DFT code for the crystal's own cell, whose atoms were relaxed likewise, but on a k-mesh and with its symmetry kept. That hardly changed the gap.", "At each structure's end our DFT code searched for a lower electronic state, with the net spin free. The atoms were held in that search, so it can miss a state that is lower only once they have moved. For the states that count it found none more than 0.03 eV lower.", "At a charge of +1 the defect was also relaxed from the structure and spin that it has in DD-RSH-CAM, which gave no clearly lower state that it holds tightly.", "With r²SCAN+rVV10, VASP also relaxed the states that are stable or nearly so in a larger supercell, of 96 atoms whose images lie 13.5 Å apart, and corrected them likewise. That changed their energies by +0.02 eV at +3, −0.04 eV at +2, +0.03 eV at +1, +0.01 eV at 0 and +0.01 eV at −1. HSE06 wasn't run in that cell, and its energies at those charges are given the same changes. Any other charge takes the change of the nearest one that was repeated without a trapped carrier. Where its own hole is spread and not trapped, that state takes the change of the one without it.", "As the Fermi level rises through the gap, the defect's charge goes from +2 to 0, then −1. (+2/0) lies 0.21 eV above the valence-band top and 2.02 eV below the conduction-band bottom. It takes more than one electron at once, but there the charge +1 lies 0.04 eV higher, so near that a negative U isn't shown. (0/−1) lies 0.91 eV above the valence-band top and 1.31 eV below the conduction-band bottom.", "Counting from the valence-band top, the study from r²SCAN+rVV10's energies, in the same gap, has (0/−1) at 1.09 eV. That study's energy at a charge of 0 isn't plain r²SCAN's, whose self-interaction tends to spread a carrier. The trapped hole's energy is taken from its orbital, as calculated in the same structure without that carrier.", "At a charge of +2, with one unpaired electron and 64% of the atoms' spin on one S and one Au, it has 3 S at 2.31 to 2.44 Å, where Cd had 4 S at 2.53 Å (of which 1 S is now 3.44 Å away), and lies 1.1 Å off the site, and one S atom has moved 2.0 Å towards the defect's site, and two S have formed a bond of 2.06 Å. At a charge of 0, with one unpaired electron and 54% of the atoms' spin on one Au and one S, it has 4 S at 2.36 to 2.75 Å, where Cd had 4 S at 2.53 Å, and lies 0.5 Å off the site. At a charge of −1, it has 2 S at 2.33 Å, where Cd had 4 S at 2.53 Å (of which 2 S are now 3.06 Å away), and lies 1.0 Å off the site.", "The defect's own relaxation in HSE06 gained 0.01 eV at +3, 0.01 eV at +2, 0.04 eV at +1, 0.00 eV at 0 and 0.01 eV at −1. With self-interaction taken out, the study in r²SCAN traps a hole 1.09 eV from the valence-band top, at a charge of 0. Methods can differ by half an eV or more on such a carrier, even on one structure.", "At a charge of 0 the defect can capture an electron from the conduction-band bottom, which frees 1.31 eV. The atoms then move, by 8.4 amu^½ Å in mass-weighted distance, and give 0.38 eV to phonons, so the emission peaks at 0.93 eV. Of that relaxation, 0.12 eV is the correction for the cell's size, mostly for the ions' polarisation beyond it. The motion and its forces are only those within the cell. By the forces that set off that motion, the phonons' mean energy is 26 meV. That makes the band 0.23 eV wide at half its height in the cold, and 0.35 eV at 300 K. The two states' parabolas cross 0.56 eV up, which is the classical barrier to capture without light. Any error in HSE06's gap passes into these energies. Stiff modes rule the phonons' mean energy, and far softer ones the atoms' motion, so that Huang–Rhys factor can't be trusted. This isn't the light of a transition within Au's own d or f shells, which wasn't calculated. This hybrid's light, as it's calculated here, wasn't checked against measurement.", "Where Au has a partly filled d or f shell, its levels are less sure, since its starting structures and spins come from semilocal functionals, and a hybrid too can misplace such a shell. That near the valence-band top, and at so high a charge, (+2/0) may not lie in the gap at all, given the error of the correction for the cell's size.", "No starting structure put a second hole into the first one's distortion, so a state with two may lie lower than any here, which would deepen its level or add one.", "The search can miss holes that are trapped on separate anions, and the hybrid was given a further start for them only where its notes say so, on one choice of atoms. So a state with several holes may lie lower than any here, by some tenths of an eV or more, which would move or add levels on the valence band's side."], "on DD-RSH-CAM": ["Our DFT code then relaxed the perfect cell and eight of the defect's structures in DD-RSH-CAM, on the same lattice but without dispersion forces. The perfect cell's atoms hardly moved. The valence-band top and the gap of 2.81 eV are DD-RSH-CAM's by our DFT code for the crystal's own cell, whose atoms were relaxed likewise, but on a k-mesh and with its symmetry kept. That hardly changed the gap. DD-RSH-CAM's share of exact exchange falls from 100% at short range to 18% at long range, which is the inverse of the crystal's electronic permittivity, and is half way between at 0.4 Å.", "At each structure's end our DFT code searched for a lower electronic state, with the net spin free. The atoms were held in that search, so it can miss a state that is lower only once they have moved. For the states that count it found none more than 0.03 eV lower.", "At a charge of +1 the defect was also relaxed from the structure and spin that it has in HSE06, which gave no clearly lower state that it holds tightly.", "With r²SCAN+rVV10, VASP also relaxed the states that are stable or nearly so in a larger supercell, of 96 atoms whose images lie 13.5 Å apart, and corrected them likewise. That changed their energies by +0.02 eV at +3, −0.04 eV at +2, +0.03 eV at +1, +0.01 eV at 0 and +0.01 eV at −1. DD-RSH-CAM wasn't run in that cell, and its energies at those charges are given the same changes. Any other charge takes the change of the nearest one that was repeated without a trapped carrier. Where its own hole is spread and not trapped, that state takes the change of the one without it.", "As the Fermi level rises through the gap, the defect's charge goes from +2 to 0, then −1. (+2/0) lies 0.56 eV above the valence-band top and 2.25 eV below the conduction-band bottom. It takes more than one electron at once (negative U), and there the charge +1 lies 0.11 eV higher. (0/−1) lies 1.23 eV above the valence-band top and 1.58 eV below the conduction-band bottom.", "Counting from the valence-band top, the study from r²SCAN+rVV10's energies, in HSE06's gap of 2.2 eV, has (0/−1) at 1.09 eV. That puts (0/−1) 1.14 eV below HSE06's conduction-band bottom. That study's energy at a charge of 0 isn't plain r²SCAN's, whose self-interaction tends to spread a carrier. The trapped hole's energy is taken from its orbital, as calculated in the same structure without that carrier.", "At a charge of +2, with one unpaired electron and 65% of the atoms' spin on one S and one Au, it has 3 S at 2.31 to 2.44 Å, where Cd had 4 S at 2.53 Å (of which 1 S is now 3.43 Å away), and lies 1.1 Å off the site, and one S atom has moved 2.0 Å towards the defect's site, and two S have formed a bond of 2.05 Å. At a charge of 0, with one unpaired electron and 57% of the atoms' spin on one Au and one S, it has 4 S at 2.37 to 2.75 Å, where Cd had 4 S at 2.53 Å, and lies 0.5 Å off the site. At a charge of −1, it has 2 S at 2.34 Å, where Cd had 4 S at 2.53 Å (of which 2 S are now 3.05 Å away), and lies 1.0 Å off the site.", "The defect's own relaxation in DD-RSH-CAM gained 0.02 eV at +3, 0.01 eV at +2, 0.08 eV at +1, 0.01 eV at 0 and 0.02 eV at −1. With self-interaction taken out, the study in r²SCAN traps a hole 1.09 eV from the valence-band top, at a charge of 0. Methods can differ by half an eV or more on such a carrier, even on one structure.", "At a charge of 0 the defect can capture an electron from the conduction-band bottom, which frees 1.58 eV. The atoms then move, by 8.3 amu^½ Å in mass-weighted distance, and give 0.38 eV to phonons, so the emission peaks at 1.20 eV. Of that relaxation, 0.13 eV is the correction for the cell's size, mostly for the ions' polarisation beyond it. The motion and its forces are only those within the cell. By the forces that set off that motion, the phonons' mean energy is 29 meV. That makes the band 0.25 eV wide at half its height in the cold, and 0.35 eV at 300 K. The two states' parabolas cross 0.96 eV up, which is the classical barrier to capture without light. Any error in DD-RSH-CAM's gap passes into these energies. Stiff modes rule the phonons' mean energy, and far softer ones the atoms' motion, so that Huang–Rhys factor can't be trusted. This isn't the light of a transition within Au's own d or f shells, which wasn't calculated. This hybrid's light, as it's calculated here, wasn't checked against measurement.", "Where Au has a partly filled d or f shell, its levels are less sure, since its starting structures and spins come from semilocal functionals, and a hybrid too can misplace such a shell.", "No starting structure put a second hole into the first one's distortion, so a state with two may lie lower than any here, which would deepen its level or add one.", "The search can miss holes that are trapped on separate anions, and the hybrid was given a further start for them only where its notes say so, on one choice of atoms. So a state with several holes may lie lower than any here, by some tenths of an eV or more, which would move or add levels on the valence band's side."]}, "run_times": ["HSE06 single point, with a search for lower states, in our DFT code, 2 runs (48 atoms): 129 to 574 s each on 8 vCPUs (Intel Xeon).", "HSE06 relaxation, with a search for lower states, in our DFT code, 9 runs (48 atoms): 376 to 1,161 s each on 8 vCPUs (Intel Xeon).", "HSE06 band edges of the host in our DFT code (4 atoms): 19 s on 16 vCPUs (Intel Xeon).", "HSE06 relaxation of the host's own cell in our DFT code (4 atoms): 7 s on 8 vCPUs (AMD EPYC).", "DD-RSH-CAM single point, with a search for lower states, in our DFT code, 2 runs (48 atoms): 99 to 212 s each on 8 vCPUs (AMD EPYC).", "DD-RSH-CAM relaxation, with a search for lower states, in our DFT code, 9 runs (48 atoms): 364 to 3,904 s each on 8 vCPUs (Intel Xeon).", "DD-RSH-CAM band edges of the host in our DFT code (4 atoms): 26 s on 16 vCPUs (Intel Xeon).", "DD-RSH-CAM relaxation of the host's own cell in our DFT code (4 atoms): 24 s on 8 vCPUs (Intel Xeon).", "HSE06 single point of a reference in our DFT code, 2 runs (1 to 2 atoms): 9 to 24 s each on 8 vCPUs (AMD EPYC).", "r²SCAN+rVV10 single point, with a search for lower states, in our DFT code, 3 runs (48 atoms): 57 to 133 s each on 8 vCPUs (Intel Xeon).", "r²SCAN+rVV10 single point of a reference in our DFT code, 2 runs (1 to 2 atoms): 4 to 5 s each on 8 vCPUs (AMD EPYC)."]}